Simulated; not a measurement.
{"property": "adsorption energy", "adsorbate": "BuPO3H2", "adsorbate_name": "butylphosphonic acid", "adsorbate_formula": "C4H11O3P", "surface": "TiN(111), with a full layer of NH in the places of the next N", "series": ["Adsorption of butyl compounds, BuX, on TiN(111), with a full layer of NH in the places of the next N, changing the head group X", "Adsorption of BuPO3H2 on TiN(111), changing how the surface is ended"], "definition": "The energy of the slab with one adsorbate, less those of the relaxed clean slab and the free adsorbate, so that a negative one means binding. It has no zero-point, thermal or spin–orbit term.", "method": "Plane-wave PAW DFT, with a dipole correction and Gaussian smearing of 0.2 eV, extrapolated to none. r²SCAN+rVV10 relaxed the slabs at a cutoff of 570 eV with a shifted 2×2 mesh, and their energies are single points with a shifted 3×3 mesh. rev-vdW-DF2 and vdW-DF2 each relaxed the lowest structure and its references again, with no search of its own (so a looser form may be lower in it) and with the slab scaled to its own lattice, at 510 eV (570 for vdW-DF2). The free adsorbate is in a box, at Γ with 0.01 eV of smearing, relaxed from a conformer that the learned potential OrbMol chose. The DFT code's cutoffs are the middle of a smooth edge, and its single points have its search for lower electronic states. The slab's runs have no spin.", "slab": "The slab was cut from the bulk crystal, with 7 atomic layers, of which 4 are Ti. The lowest 3 are held at the bulk's places. A held layer of O covers its back. Its pattern was then repeated in a wider cell. Its cell has 76 Ti, 76 N, 19 H and 19 O, and one adsorbate on one side, which is 0.68 per nm².", "search": "The learned potential PET-MAD with D3 and another learned potential proposed poses from 240 starts and 48 further moves. DFT took a few steps in 10 trials, and went on to relax 4. The search was for the whole molecule, and didn't look for its reactions, whose products may lie much lower. Starts were put in contact, so a barrier may lie between the gas and a structure here.", "known_errors": "This sort of face wasn't checked against measurements. On others r²SCAN+rVV10 mostly bound small adsorbates too strongly, with mean errors of 23% for atoms, radicals and CO on bare metals, 31% for other molecules there and 41% on bare conducting compounds. Against the RPA on its own structures, on Cu, Ru, Mo and TiN, r²SCAN+rVV10 bound molecules more strongly by 0.42 eV on average (44%, in 38 cases), and atoms and radicals by 0.45 eV (12%, in 17). rev-vdW-DF2 did so by 21% and 13%. In 70 random cases, two searches that were at least as thorough as this one differed by over 0.05 eV in five (by up to 1.2 eV, or about 50%), and in a sixth only one of them found a minimum with the molecule whole. So a lower structure is missed in a few per cent or more. In 25 cases, 1.3 to 2 times the area moved the energy by 0.02 eV on average (1%), and 0.19 at most. On ten metallic faces two more held layers moved CO's and O's energies by 0.06 eV on average (2%), and by 0.13 at most.", "notes": ["The full, ordered layer is an idealised ending."], "adsorption_energy_eV": {"r²SCAN+rVV10": -1.01, "rev-vdW-DF2": -0.83, "vdW-DF2": -0.64}, "agreement": "The 3 functionals agree on the sign. They span 0.37 eV, or 37% of r²SCAN+rVV10's value.", "log10_of_the_desorption_rate_per_s": {"about": "Only an estimate, which takes the binding energy for the barrier. Its prefactor of 1e16 per second is assumed, and could be off by two or three powers of ten. Each 0.1 eV of error in the energy is about another, and r²SCAN+rVV10 mostly binds too strongly, so the true rate is probably higher, and may lie outside the range. A reaction may come first.", "150 °C": {"r²SCAN+rVV10": 4, "range_over_the_functionals": [4, 8]}, "300 °C": {"r²SCAN+rVV10": 7, "range_over_the_functionals": [7, 10]}}, "in_r²SCAN+rVV10": {"geometry": {"about": "A bond here is a distance within 0.4 Å of the sum of two covalent radii, or 0.3 Å with H.", "binding": "No atom of it is within bonding distance of the surface. It donates 2 hydrogen bonds and accepts 2 hydrogen bonds.", "hydrogen_bonds_ang": [{"adsorbate O–H···N": 2.01}, {"adsorbate O–H···N": 2.03}, {"surface N–H···O": 2.22}, {"surface N–H···O": 2.23}], "height_of_its_lowest_O_over_the_outermost_N_ang": 2.51, "its_most_changed_bonds_free_and_adsorbed_ang": {"O–H": [[0.963, 0.987], [0.964, 0.986]], "P–O": [[1.468, 1.48], [1.604, 1.594], [1.601, 1.593]]}, "largest_move_in_the_slab_but_for_H_ang": {"Ti": 0.04}, "shortest_distance_to_its_periodic_images_ang": 9.62}, "parts_of_the_energy_eV": {"straining_the_slab": 0.28, "straining_the_adsorbate": 0.12, "joining_the_two_in_those_shapes": -1.41}, "rVV10's_term_within_the_whole_eV": -0.37, "bader_charges_e": {"net_on_the_adsorbate's_atoms": -0.07, "at_its_closest_bonds_before_and_after": {"adsorbate H (which had bonds to 1 O)": [0.61, 0.64], "surface N (which had bonds to 1 H and 3 Ti)": [-1.45, -1.51], "surface H (which had bonds to 1 N)": [0.35, 0.4], "adsorbate O (which had bonds to 1 P)": [-1.54, -1.54]}}, "dipole_of_the_free_adsorbate_debye": 1.45, "work_function_clean_and_covered_eV": [2.49, 2.75], "d_band_centre_of_the_clean_site_from_the_fermi_level_eV": {"Ti": 1.08}, "other_relaxed_structures": [{"binding": "No atom of it is within bonding distance of the surface. It donates 1 hydrogen bond and accepts 1 hydrogen bond.", "energy_from_the_same_zero_eV": -1.0}, {"binding": "No atom of it is within bonding distance of the surface. It donates 1 hydrogen bond and accepts 2 hydrogen bonds.", "energy_from_the_same_zero_eV": -0.97}], "structure": {"about": "In Å, from the slab's nearest atom, with z along the outward normal.", "cell_ang": [[13.02, 0.0, 0.0], [-6.51, 11.276, 0.0], [0.0, 0.0, 34.0]], "adsorbate": ["C 0.50 1.04 6.78", "C -0.83 0.82 6.07", "C -0.66 0.65 4.56", "C -2.00 0.44 3.85", "P -1.79 0.14 2.10", "O -0.93 -1.02 1.74", "O -3.29 0.00 1.59", "O -1.24 1.54 1.57", "H 1.17 0.20 6.61", "H 0.99 1.94 6.41", "H 0.36 1.15 7.86", "H -1.50 1.66 6.27", "H -1.33 -0.07 6.47", "H -0.17 1.54 4.15", "H -0.01 -0.20 4.36", "H -2.52 -0.43 4.25", "H -2.66 1.30 3.97", "H -3.33 -0.30 0.65", "H -0.92 1.47 0.64"], "nearest_atoms_of_the_slab": ["H 0.00 0.00 0.00", "H -2.19 -1.62 0.00", "N -0.17 0.43 -0.91", "N -2.55 -1.34 -0.91", "H -0.51 3.52 0.08", "H -5.42 -0.12 0.08", "H -3.01 1.77 0.04", "H 0.12 -2.45 0.07", "N -0.51 3.41 -0.93", "N -5.31 -0.15 -0.93", "N -2.92 1.64 -0.96", "Ti 0.51 2.01 -1.97", "Ti -4.26 -1.54 -1.97", "Ti -1.88 0.25 -1.99", "N 0.17 -2.52 -0.95", "H 2.24 2.20 0.09", "H -4.94 -3.13 0.09", "Ti -2.22 3.22 -2.02", "Ti -4.62 1.43 -2.02", "N 2.24 2.21 -0.93", "N -4.96 -3.13 -0.93", "H 2.54 -0.77 0.07", "H -2.18 -4.28 0.07", "N -1.18 1.82 -3.23"]}}, "as_the_other_functionals_relaxed_it": {"rev-vdW-DF2": {"lattice_longer_by_percent": 0.1, "distance_from_its_H_to_Ti_ang": 3.03}, "vdW-DF2": {"lattice_longer_by_percent": 2.5, "binding": "No atom of it is within bonding distance of the surface. It donates 2 hydrogen bonds.", "distance_from_its_H_to_H_ang": 1.96}}, "orbital_levels_from_the_vacuum_eV": {"about": "An empty level within 1.2 eV of the vacuum is left out.", "r²SCAN+rVV10": {"free_adsorbate": {"highest_filled": -7.17}}}, "runs_below": "They are those on the slab with its adsorbate, and any that ran out of memory. The references' had like inputs, and are left out with their warnings. The first steps were stopped after six on purpose, which the DFT code can call a failure.", "run_times": ["relaxations with a learned potential, and not DFT (209 atoms): 52 s on one shared H100.", "search for poses with the learned potential PET-MAD-S 1.6.0 and D3 (209 atoms): 2,917 s on 16 vCPUs (AMD EPYC).", "run in the DFT code that needed more memory, 8 runs: 184 to 542 s each on 8 vCPUs (AMD EPYC, Intel Xeon).", "r²SCAN+rVV10 first steps from several poses in the DFT code, 3 runs (209 atoms): 698 to 2,781 s each on 16 vCPUs (AMD EPYC, Intel Xeon).", "r²SCAN+rVV10 relaxation, 4 runs (209 atoms): 131 to 1,768 s each on 16 vCPUs (AMD EPYC, Intel Xeon).", "r²SCAN+rVV10 single point, 4 runs (209 atoms): 616 to 2,802 s each on 32 vCPUs (Intel Xeon).", "rev-vdW-DF2 relaxation (209 atoms): 1,206 s on 16 vCPUs (AMD EPYC).", "rev-vdW-DF2 single point (209 atoms): 104 s on 32 vCPUs (AMD EPYC).", "vdW-DF2 relaxation (209 atoms): 1,079 s on 16 vCPUs (AMD EPYC).", "vdW-DF2 single point (209 atoms): 348 s on 32 vCPUs (Intel Xeon)."]}